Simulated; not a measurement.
{"formula": "FeIn3Ti2O10", "space_group": "P2_1", "property": "surface energy and band edges", "of": {"face": "(1 0 0)", "termination": "O, with O at 0.30 Å and 2 O at 0.50 Å beneath it as cut"}, "method": {"name": "r²SCAN+U (U = 2.5 eV on Fe and 1.4 eV on Ti) on a slab, with HSE06 for the band edges that are marked so", "program": "dft", "known_error": "Magnets with a gap are untested, and on ten faces of other crystals ionisation energies were on average 0.8 eV too low in r²SCAN and 0.4 eV off in HSE06, and up to 1.7 and 1.1 too low. No slab in those tests had a U."}, "notes": ["The slab was started in the crystal's magnetic order, and no other was tried at the face.", "The band edges are the crystal's own, and leave out the face's states in the gap.", "The moments are sizes, for each element's outermost atoms, however deep those lie. Each is within a sphere whose radius is about 0.4 of its atom's shortest bond, so a change in that bond at the face changes the value by that alone.", "The cut breaks 9.2 In–O (2.16 to 2.27 Å), 3.1 Fe–O (2.01 Å) and 3.1 Ti–O (1.88 Å) bonds per nm², for the two new faces together.", "With a U, the d or f electrons at a face may have several states, and no other was sought.", "The slab is bare and stoichiometric. A learned potential (PET-OMat) chose its cut and starting positions, from which r²SCAN+U relaxed it, with its middle held. A reconstruction may have been missed.", "The remaining notes are on the crystal's structure and ground state.", "In our tests on oxides, the gap in r²SCAN with a U missed measured ones by 0.5 eV on average, and was about as often too wide as too narrow.", "r²SCAN+U can choose the wrong magnetic order, or give one to a crystal that really has none."], "values": {"surface_energy_J_per_m2": 1.14, "ionisation_energy_eV": 6.66, "electron_affinity_eV": 4.07, "ionisation_energy_hse06_eV": 7.35, "electron_affinity_hse06_eV": 3.79, "gap_at_face_eV": 2.23, "filled_surface_states_above_valence_top_eV": 0.26, "empty_surface_states_below_conduction_bottom_eV": 0.1, "tensile_surface_stress_averaged_over_directions_N_per_m": 2.6, "outer_atoms_move_out_from_slab_middle_A": {"O": 0.06}, "moment_within_spheres_of_topmost_atoms_μB": {"Fe": 3.77}, "their_moment_within_spheres_in_the_crystal_μB": {"Fe": 3.92}}, "structure": {"cell": {"a": 5.925, "b": 10.119, "c": 6.411, "beta": 107.94}, "sites": [["Fe", "2a", 0.1901, 0, 0.493], ["In", "2a", 0.2289, 0.823, 0.9968], ["In", "2a", 0.2489, 0.153, 0.0027], ["In", "2a", 0.2712, 0.4882, 0.005], ["Ti", "2a", 0.2572, 0.6575, 0.5006], ["Ti", "2a", 0.303, 0.3101, 0.5093], ["O", "2a", 0.0531, 0.1985, 0.5031], ["O", "2a", 0.1061, 0.9881, 0.1641], ["O", "2a", 0.1411, 0.6559, 0.1689], ["O", "2a", 0.1431, 0.4727, 0.5005], ["O", "2a", 0.168, 0.32, 0.1714], ["O", "2a", 0.3359, 0.9888, 0.8323], ["O", "2a", 0.3601, 0.6562, 0.8321], ["O", "2a", 0.374, 0.8381, 0.4965], ["O", "2a", 0.3886, 0.3202, 0.8311], ["O", "2a", 0.4372, 0.1208, 0.494]], "relaxed_in": "r²SCAN+U (U = 2.5 eV on Fe and 1.4 eV on Ti)", "starting_structure": "a calculated one from the Materials Project", "slab": {"atoms": 192, "thickness_A": 16.9, "surface_cell": {"a": 10.12, "b": 12.82, "gamma": 90.0}}}, "ground_state": {"method": "r²SCAN+U", "program": "dft", "energy_above_hull_meV_per_atom": 11, "magnetic_order": "antiferromagnetic"}, "notes_on_the_results": {"notes": ["Another cut of this face gives 1.21 J/m²."]}, "run_times": {"this_property": ["The learned potential PET-OMat, first guess at the structure, which DFT may not use (64 atoms): 8 s on 4 vCPUs (Intel Xeon).", "The learned potential PET-OMat, screening and relaxations of candidate slabs, 7 runs: from 8 s (at most 96 atoms) to 14 min (at most 200 atoms, 11 faces) on 16 vCPUs, summing to 24 min.", "r²SCAN+U relaxation in a fixed cell, 8 runs (spin-polarised, cell with vacuum): from 2.4 min (192 atoms, 2 k-points, 7 steps) to 12 min (320 atoms, 2 k-points, 8 steps) on 16 vCPUs, summing to 48 min.", "r²SCAN+U single point, 19 runs (spin-polarised): from 31 s (64 atoms, 28 k-points) to 19 min (320 atoms, 4 k-points, cell with vacuum) on 16 vCPUs, summing to 1.8 h.", "r²SCAN+U single point, 2 runs (spin-polarised, cell with vacuum): 43 min (192 atoms, 50 k-points) and 43 min (128 atoms, 60 k-points) on 32 vCPUs (Intel Xeon).", "r²SCAN+U single point with band energies, 2 runs (320 atoms, 4 k-points, bands at 9 k-points, spin-polarised, cell with vacuum): 8.6 to 9.0 min each on 32 vCPUs (AMD EPYC).", "r²SCAN+U single point with band energies, 3 runs (spin-polarised): from 33 s (64 atoms, 12 k-points, bands at 1 k-point) to 13 min (192 atoms, 4 k-points, bands at 12 k-points, cell with vacuum) on 16 vCPUs (Intel Xeon), summing to 25 min.", "HSE06 single point with band energies (64 atoms, 8 k-points, bands at 2 k-points, spin-polarised): 98 s on 32 vCPUs (AMD EPYC).", "HSE06 single point, 2 runs (128 atoms, 2 k-points, spin-polarised, cell with vacuum): 6.7 to 10 min each on 16 vCPUs (Intel Xeon).", "Together these used 114 vCPU-hours.", "These runs were for 7 cuts of its faces together."]}}